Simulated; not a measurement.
{"formula": "K2Hg3Ge2S8", "space_group": "C2", "property": "second-order optical susceptibility", "method": {"name": "r²SCAN perturbation theory to third order, for the electrons at low frequency with the ions held, on the structure from r²SCAN+rVV10", "program": "The DFT code, with our own scripts for the figures over directions", "known_error": "In our tests on 17 crystals with gaps over 1.5 eV in r²SCAN, a main entry was typically 15% from the one measured with infrared light and at worst 3 times it, in NaNO₂, and small entries were far rougher."}, "notes": ["The response has local fields but no excitons, and keeps r²SCAN's own gap, which is about 1.8 eV on its k-mesh, though a mesh can miss the band edges.", "d is half of χ⁽²⁾, in Voigt's notation with x along a, y along b and z normal to both. Symmetry, and Kleinman's at low frequency, gives the entries that aren't listed, and all change sign in the inverted crystal.", "A powder's d is Kurtz and Perry's root mean square over orientations, which ignores phase matching. The largest d is a size, without its sign.", "Miller's ratio is the powder's d over the cube of the mean linear susceptibility.", "The tests that give the known error had no compound of Hg.", "The values leave out spin–orbit coupling.", "The remaining notes are on the crystal's structure and ground state.", "The gap in r²SCAN+rVV10 is typically 20 to 30% too narrow, by our tests."], "structure": {"cell": {"a": 9.722, "b": 8.187, "c": 9.668, "beta": 93.86}, "sites": [["K", "4c", 0.2244, 0, 0.737], ["Hg", "2a", 0, 0.324, 0], ["Hg", "2a", 0, 0.8099, 0], ["Hg", "2b", 0, 0.6384, 0.5], ["Ge", "4c", 0.235, 0.4973, 0.7664], ["S", "4c", 0.0411, 0.3506, 0.7548], ["S", "4c", 0.0761, 0.8428, 0.2424], ["S", "4c", 0.2374, 0.6429, 0.5698], ["S", "4c", 0.2503, 0.1453, 0.0466]], "relaxed_in": "r²SCAN+rVV10", "starting_structure": "a measured one from the Crystallography Open Database"}, "values": {"powder_d_pm_per_V": 9.49, "largest_d_with_pump_and_harmonic_polarised_alike_pm_per_V": 15.6, "light_polarised_for_that_d": "at θ = 83° from z and φ = 36° from x", "d_pm_per_V": {"d16": -12.8, "d23": 7.79, "d14": -3.19, "d22": -1.05}, "refractive_indices_for_light_polarised": {"along b": 2.112, "at θ = 41° from z and φ = 180° from x": 2.254, "at θ = 49° from z and φ = 0° from x": 2.395}, "miller_ratio_pm_per_V": 0.138}, "ground_state": {"method": "r²SCAN+rVV10", "program": "dft", "energy_above_hull_meV_per_atom": 0, "magnetic_order": "none"}, "run_times": {"this_property": ["r²SCAN DFPT Raman tensors and χ⁽²⁾ with their ground state (15 atoms, 48 k-points, 100-point k-mesh for the density and further k-points of its own for the field's response): 2.6 min on 16 vCPUs (AMD EPYC)."]}}